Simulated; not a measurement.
{"formula": "Sr2GeSbAs", "space_group": "P2_1/m", "property": "optical response and colour of a metal", "method": {"name": "r²SCAN+rVV10", "program": "dft", "known_error": "In our tests on 21 metals, its reflectance near 633 nm missed the measured one by 4 percentage points in the median, but by 19 to 28 in copper, TiN and AuAl₂, and in an earlier test by 38 in VN."}, "notes": ["The spectrum is that of independent particles, without local fields or spin–orbit coupling. The free electrons' damping isn't calculated, but taken as 0.1 eV. The transitions between bands are smeared by 0.1 eV, and their lifetimes, which would smooth peaks and dips, are left out.", "A reflectance is a flat surface's at normal incidence, and the colour is that of its mirror reflection in daylight. They and ε are means over polarisations. The film is free-standing and has that mean ε, and the sunlight is AM1.5G. The sphere is far smaller than the wavelength, and a value for a range is a mean over photon energy."], "caution": "The crystal's structure or ground state is in some doubt; see the notes after the results.", "values": {"unscreened_plasma_energy_of_free_electrons_eV": null, "polarisation_of_plasmon_and_onset": "none, as they are those of the mean ε", "lowest_plasmon_eV": null, "interband_onset_eV": null, "reflectance_percent": {"450 nm": 37, "550 nm": 35, "633 nm": 35, "650 nm": 34}, "permittivity_at_633_nm": {"ε1": 12, "ε2": 7.2}, "interband_ε2": {"0.5 eV": 6.9, "0.75 eV": 4.8, "1 eV": 11, "1.25 eV": 4.9, "1.5 eV": 5.9, "2 eV": 7.5, "3 eV": 12, "5 eV": 8.3}, "colour_CIELAB": {"L*": 66, "a*": 1, "b*": -3, "C*": 3}, "sunlight_absorbed_by_an_opaque_piece_percent": 65, "daylight_through_a_10_nm_film_percent": 42, "width_of_hyperbolic_range_eV": 0.0, "absorption_of_a_small_sphere_in_water_um2_per_um3": {"400 to 700 nm": 8.7, "700 to 1350 nm": 3.7}, "mean_interband_ε2_from_800_to_2500_nm": 6.8}, "structure": {"cell": {"a": 7.408, "b": 4.411, "c": 10.077, "beta": 107.03}, "sites": [["Sr", "2e", 0.231, 0.25, 0.4026], ["Sr", "2e", 0.2329, 0.25, -0.0173], ["Ge", "2e", 0.5041, 0.25, 0.8049], ["Sb", "2e", 0.699, 0.25, 0.328], ["As", "2e", 0.8312, 0.25, 0.8106]], "relaxed_in": "r²SCAN+rVV10", "starting_structure": "a calculated one from the Alexandria database"}, "ground_state": {"method": "r²SCAN+rVV10", "program": "dft", "energy_above_hull_meV_per_atom": 103, "magnetic_order": "none"}, "notes_on_the_results": {"notes": ["In this method it is a semimetal, whose few free carriers depend on how the Fermi level is smeared. Their plasma energy comes out about 1.0 eV (1.5 along b, 0.8 nearly perpendicular to the bc plane and 0.4 at 7° from c), which is too rough to count as a value, and the plasmon gets none either.", "Up to 8 eV, the mean ε₂ of the transitions between bands has local peaks of 11 at 1.0 eV, 13 at 3.3 eV and 11 at 4.5 eV. It is already over 1 at 0.3 eV, the lowest energy that is looked at, so no onset is given.", "At 633 nm, depending on the polarisation, the reflectance runs from 31 to 41%, a contrast of 9 points by the unrounded values.", "The absorption of a small sphere of it in water has no strong, clear peak between 0.5 and 5 eV, but rises to 60 μm² per μm³ by 5 eV. The sphere's plasmon needs ε₁ near −3.5 and a small ε₂.", "From 4.41 eV to 5.39 eV, ε₁ is negative for one polarisation and positive for another, and that is the widest of several such stretches. But to count as hyperbolic it has to be larger in size than ε₂ in both, and no such range is 0.05 eV wide. Within that stretch it comes nearest at 4.55 eV, where ε is −1.7 + 9.7i along b and 1.7 + 9.7i at 24° from c.", "The remaining notes are on the crystal's structure and ground state.", "The crystal's relaxation moved far from the starting structure."]}, "run_times": {"this_property": ["r²SCAN+rVV10 single point with independent-particle optics (10 atoms, 200 k-points, 100-point k-mesh for the optics, 170 bands, k·p interpolation between the k-points): 43 s on 16 vCPUs (AMD EPYC)."]}}